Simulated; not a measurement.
{"formula": "K3NaZr2Te6", "space_group": "C2/m", "property": "effective masses", "method": {"name": "r²SCAN+rVV10 without spin–orbit coupling or phonons, as the bare bands' conductivity masses, averaged over each edge's carriers at 300 K", "program": "The DFT code and BoltzTraP2 26.3.1", "known_error": "In our tests against HSE06 with spin–orbit coupling, r²SCAN's mean masses were 8% off for the electrons of 12 semiconductors and 13% off for the holes of nine, which were mostly too light."}, "notes": ["A carrier's mass is the harmonic mean over directions.", "The distance to the next band is the least at one k-point, among the states within 0.1 eV of the edge.", "Spin–orbit coupling on its heavy atoms can change the masses markedly.", "Coordinates of k are in the reciprocal axes of the conventional cell.", "The remaining notes are on the crystal's structure and ground state.", "Without spin–orbit coupling, a narrow gap in r²SCAN+rVV10 of a compound of Sb, Te, Hg or Tl can be too wide as well as too narrow.", "With spin–orbit coupling a gap in r²SCAN+rVV10 is usually too narrow, so it needn't be nearer the real one than the gap without."], "values": {"electron_mass_mₑ": 1.6, "electron_masses_by_direction_mₑ": {"at 2° from a": 1.1, "along b": 1.8, "at 2° from the normal to the ab plane": 2.8}, "electron_density_of_states_mass_mₑ": 4.1, "effective_density_of_conduction_states_at_300_K_per_cm3": 2e+20, "conduction_bottom_at": "zone-boundary point k = (0, 1, 0)", "distance_to_the_next_conduction_band_eV": 0.01, "hole_mass_mₑ": 0.53, "hole_masses_by_direction_mₑ": {"along a": 0.3, "along b": 0.53, "normal to the ab plane": 3.0}, "hole_density_of_states_mass_mₑ": 0.79, "effective_density_of_valence_states_at_300_K_per_cm3": 1.8e+19, "valence_top_at": "Γ", "distance_to_the_next_valence_band_eV": 0.01}, "structure": {"cell": {"a": 7.567, "b": 13.126, "c": 8.405, "beta": 107.47}, "sites": [["K", "2a", 0, 0, 0], ["K", "4g", 0, 0.3444, 0], ["Na", "2d", 0, 0.5, 0.5], ["Zr", "4h", 0, 0.169, 0.5], ["Te", "4i", 0.2093, 0, 0.7003], ["Te", "8j", 0.2511, 0.1795, 0.293]], "relaxed_in": "r²SCAN+rVV10", "starting_structure": "a calculated one from the Open Quantum Materials Database"}, "ground_state": {"method": "r²SCAN+rVV10", "program": "dft", "energy_above_hull_meV_per_atom": 0, "magnetic_order": "none"}, "run_times": {"this_property": ["r²SCAN+rVV10 single point with band energies, 6 runs (12 atoms, 3×3×3 k-mesh): from 8 s (bands at 55 k-points) to 35 s (bands at 320 k-points) on 16 vCPUs (Intel Xeon), summing to 2.4 min.", "BoltzTraP2, band interpolation and Boltzmann transport (12 atoms, 7 bands, 709 irreducible k-points): 30 s on 4 vCPUs (AMD EPYC).", "Together these used 40 vCPU-minutes."]}}